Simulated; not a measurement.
{"formula": "Sc2Nb3Si3", "space_group": "Amm2", "property": "electric field gradients and quadrupole couplings", "method": {"name": "r²SCAN", "program": "dft", "known_error": "In our tests on 74 crystals, 83 quadrupole couplings of various elements lay typically 10% from the measured ones, and within 25% four times in five, though small ones can be far off."}, "notes": ["The gradients are for atoms at rest. Vzz is the tensor's principal value of largest size. A coupling is the size of eQVzz/h, for the isotope's tabulated quadrupole moment Q (Stone, IAEA, INDC(NDS)-0833, 2021). A site's number counts its element's sites in the structure's order."], "values": {"sites": {"Sc1": {"Vzz_1e21_V_per_m2": -2.29, "asymmetry": 0.54, "isotope": "45Sc", "quadrupole_coupling_size_MHz": 12.2, "highest_NQR_line_MHz": 2.53}, "Sc2": {"Vzz_1e21_V_per_m2": -2.55, "asymmetry": 0.18, "isotope": "45Sc", "quadrupole_coupling_size_MHz": 13.6, "highest_NQR_line_MHz": 2.9}, "Sc3": {"Vzz_1e21_V_per_m2": -2.69, "asymmetry": 0.16, "isotope": "45Sc", "quadrupole_coupling_size_MHz": 14.3, "highest_NQR_line_MHz": 3.06}, "Nb1": {"Vzz_1e21_V_per_m2": -7.05, "asymmetry": 0.14, "Vzz_axis": "towards a neighbouring Si", "isotope": "93Nb", "quadrupole_coupling_size_MHz": 54.6, "highest_NQR_line_MHz": 9.08}, "Nb2": {"Vzz_1e21_V_per_m2": -3.69, "asymmetry": 0.57, "Vzz_axis": "along a (towards a neighbouring Nb)", "isotope": "93Nb", "quadrupole_coupling_size_MHz": 28.6, "highest_NQR_line_MHz": 4.63}, "Si1": {"Vzz_1e21_V_per_m2": 3.22, "asymmetry": 0.49}, "Si2": {"Vzz_1e21_V_per_m2": 3.32, "asymmetry": 0.75}, "Si3": {"Vzz_1e21_V_per_m2": 3.22, "asymmetry": 0.54}, "Si4": {"Vzz_1e21_V_per_m2": 2.95, "asymmetry": 0.51}}}, "structure": {"cell": {"a": 5.346, "b": 13.473, "c": 7.69}, "sites": [["Sc", "2a", 0, 0, 0], ["Sc", "2b", 0.5, 0, 0.4932], ["Sc", "4d", 0, 0.1256, 0.3691], ["Nb", "4e", 0.5, 0.1321, 0.111], ["Nb", "8f", 0.2496, 0.1668, 0.7438], ["Si", "2a", 0, 0, 0.6405], ["Si", "2b", 0.5, 0, 0.8554], ["Si", "4d", 0, 0.197, 0.0459], ["Si", "4e", 0.5, 0.1957, 0.438]], "relaxed_in": "r²SCAN", "starting_structure": "a calculated one from the Materials Project"}, "ground_state": {"method": "r²SCAN", "program": "dft", "energy_above_hull_meV_per_atom": 25, "magnetic_order": "none"}, "notes_on_the_results": {"notes": ["By Löwdin's projections, Nb1's d orbitals hold 4.35 electrons, and dxy + dx²−y² − (dxz + dyz)/2 − dz² is −0.20, with z along the axis of Vzz; Nb2's d orbitals hold 4.43 electrons, and dxy + dx²−y² − (dxz + dyz)/2 − dz² is −0.10, with z along the axis of Vzz. These counts move charge from anions to cations, so they compare only between sites with like neighbours, and to about 0.03 electron. A positive imbalance makes Vzz more positive, but uneven p orbitals, which aren't counted, often outweigh it.", "At Sc1, Sc2, Sc3, Si1, Si2, Si3 and Si4, a coarser mesh of k-points may change the gradient by up to a quarter, or by 0.04 × 10²¹ V/m² where it is small."]}, "run_times": {"this_property": ["r²SCAN single point with electric field gradients, 2 runs (16 atoms): 15 s (320 k-points) and 28 s (720 k-points) on 16 vCPUs (AMD EPYC).", "r²SCAN single point (16 atoms, 320 k-points): 26 s on 16 vCPUs (AMD EPYC).", "Together these used 18 vCPU-minutes."]}}